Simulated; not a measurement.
{"film": "amorphous In–Sn–Zn oxide (In:Sn:Zn = 4:1:1)", "defect": "one added H", "series": "Added H atoms in amorphous In–Sn–Zn oxide (In:Sn:Zn = 4:1:1), from site to site", "method": "Plane-wave PAW DFT in our DFT code, at the one k-point (¼, ¼, ¼) and at the film's own fixed lattice. r²SCAN found the structures, with the middle of a smooth cutoff at 330 eV in the searches and then at 540 eV. HSE06, DD-PBE0 and HISS are single points at those structures, at 510 eV. DD-PBE0 has 1/ε∞ = 0.248 of exact exchange, by the film's calculated ε∞, and HISS is a double range-separated hybrid. An even number of electrons was relaxed without spin, and then tested for a lower magnetic state in r²SCAN, but in the hybrids only at saddles with a narrow gap. \"HSE06, relaxed\" is no single point, but has each structure converged again in HSE06. At each charge DFT relaxed starting structures about the site, and for a full shell that stayed there a learned potential proposed more. The lowest form at the site was taken, which needn't be the lowest in the cell. Where hops were searched, it then settled, step by step, into any lower minimum that it reaches with its electrons kept, either over less than 0.2 eV or, if that minimum is no hop away, by a way no higher than its lowest hop. Values are for the settled form unless they say otherwise. H was searched throughout one sphere, of radius 3.5 Å about an O, so its forms lie at different places. At +1 it's a hydroxyl. At −1 it was searched as H⁻ on metal, and separately as a hydroxyl beside two electrons that metals trap within 4.2 Å of the H, and a level takes the lower of those in each method unless it says otherwise. That second search mostly began by drawing two metals together as the O between them made way, or by making room for a lone pair on any Sn, Sb or Ge. It had no learned potential, hops or settling, so how fast its form arises is unknown, and charge 0 wasn't started from it. A hop moves an O or H by over 1.5 Å to another site, or changes what an H is bonded to. It keeps any trapped electrons at every minimum and saddle on its way, and in r²SCAN has a barrier back of at least 0.15 eV. Its barrier is r²SCAN's highest saddle over the start, with no zero-point energy or correction for images. Where it has several, those within 0.1 eV of that one were tested too, and some lower ones, as where its prefactor is large. Its rate adds the waiting time over any of them that lengthens the wait by a quarter or more in some method. An untested one may still be the slowest. A rate is along that one way, and counts no time in any minimum but the start. A hop's end may fall further. A single hop may be undone, so these aren't the activation energies of diffusion. Climbing-image nudged elastic bands (NEBs) ran towards the likeliest neighbouring minima. A saddle was sought at each hump, and any that converged was relaxed down both sides, until saddles, or NEBs with no hump, joined the two ends, or a few rounds had run. The lowest hops found are given, with each sort of end in turn. Rates are from harmonic transition-state theory with quantum modes and no thermal expansion, times Skodje and Truhlar's tunnelling factor for a parabolic barrier. A prefactor is one saddle's rate divided by exp(−barrier/kT), so it includes the zero-point energy, which the barrier leaves out. Every method's rate has r²SCAN's prefactor, in which any other mode within 15 cm⁻¹ of zero counts as 15. The modes are the whole cell's, at the lower cutoff. Structures and charges are r²SCAN's. A metal counts as bonded to O and to H within 2.65 and 2.45 Å for In, 2.6 and 2.35 Å for Sn and 2.5 and 2.25 Å for Zn. A bond to O is broken or made if it passes that by 0.15 Å on both sides. Coordinates are in Å from the O, the vacant site, the H or the middle of two H.", "film's_making": "The film is modelled by 6 cubic and periodic cells of 150 atoms, with no surface and no hydrogen of their own. They're fully oxidised (In at +3, Sn at +4, Zn at +2), so no cation dopes them, and they have no carriers. A learned potential cooled each from a melt, at 30 K/ps from 1,900 to 700 K, at no pressure. Its cations began mixed at random, and cells so small can't show whether they would separate. r²SCAN relaxed the cells to zero pressure, though a cube keeps a shear stress, mostly of 1 to 2 GPa, and aged them: it put a vacancy (neutral, and +2) or a proton at each O, or a hydride beside each metal atom, relaxed, undid that and relaxed again, and kept forms that were over 0.04 eV lower with no O–O or metal–metal bond. A wider search can still find lower ones. A sputtered or ALD film isn't made so, and its structure may differ.", "known_errors": "A random sample of defects was repeated, across some tens of amorphous oxides of In or Sn with various other cations. At the same structures, 55 r²SCAN barriers differed in VASP by 0.04 eV (root mean square; 5% of their mean). Against the RPA at the same structures, 227 barriers differed by 14% of their mean in r²SCAN, 8% in HSE06, 7% in DD-PBE0 and 18% in HISS (root mean squares). On average r²SCAN's were 7% lower, and HISS's 7% higher. The following tests are of the same methods in amorphous In–Ga–Zn oxides, and not in this film. At 34 sites r²SCAN's search was repeated with twice the effort and another seed. Of their 50 lowest barriers, 37 stayed within 0.05 eV. The rest moved by a median of 24%, and three several-fold, mostly as the defect began in another form. At the full cutoff and with opposite finite differences, 12 hops' r²SCAN prefactors moved by 0.08 of a decade (root mean square; 20%), but the harmonic approximation itself wasn't tested. Converged again in cells eight times as large, in r²SCAN at the lower cutoff, 61 barriers moved by 0.10 eV (root mean square; 12% of their mean), and most where the defect rearranges the film widely. Nine more had saddles whose filled level lay over r²SCAN's conduction edge or within 0.3 eV of it, and at least four of those ionised. Even with their electrons kept at the defect, the nine fell by 25% on average (17% in HSE06 at those structures), and two by over 75%. ", "lab_check": "Nothing that this method gives for defects in this film has been checked against measurements. Against six measured amorphous oxides with Sn or Mg, HSE06's gaps were on average 31% too narrow, and HISS's and DD-PBE0's 12 and 15% off (root mean squares). What follows is of the same method in oxides of In, Ga and Zn alone. We found no measurement of single hops in a film, or of H⁻'s, so only H⁺'s long-range diffusion was tested. For H⁺ in crystalline In₂O₃, HSE06's diffusivity at 450 °C was 6 times the measured one, within our bar of 30 times, but its activation energy was 44% (0.21 eV) too high, which misses our bar of 25%. In amorphous InGaZnO₄, HSE06's diffusivity (a geometric mean of eight cells) was off from four measured ones by a factor of 12 (from the logarithms' root mean square), within the bar of 30, being about 12 times too low at 100 °C and 19 times too high at 400. Its activation energy was 54% (0.44 eV) over the slope through those four, which misses the bar of 25%, and the other methods' were 46 to 68% over. The search was widened after the first comparison, in which HSE06 had a factor of 14 and 61%. The four are from one study, by way of a later paper's figure, of films rich in H whose ratio we took to be 1:1:1, and don't lie on one line: deuterium's slope up to 200 °C is 0.89 eV, and H's from 300 °C is 1.29. In crystalline ZnO, where we set no bar as measured slopes disagree, HSE06's diffusivity at 300 °C was about 85 times two measured ones, which traps may lower. Models of films' anneals and transistors' drift that were built on like calculations have missed their tests against measurements.", "cell": {"atoms": "In40 Sn10 Zn10 O90", "side_Å": 12.47, "film's_density_g/cm³": 6.72}, "site": "cell 6, site 86, an O that was chosen at random, apart from its cell's others", "charges": [{"charge": "+1", "start": {"hydrogen_is": "a hydroxyl", "hydrogen": [{"nearest_O_Å": 1.029, "next_O_Å": 1.48, "between_those_O_Å": 2.47, "nearest_O's_metals": "In at 2.13 Å (6 O), In at 2.15 Å (6 O), In at 2.49 Å (6 O)", "Bader_charge_e": 0.63}]}, "search": "32 relaxations at neighbouring places, 36 NEBs and 44 saddles", "hops": [{"hop": "the proton moves to another O", "saddles_on_the_way": 2, "H_moves_Å": [2.63], "film's_change": {"furthest_move": "O by 0.43 Å", "bonds_made": "2 In–O"}, "saddle": {"its_unstable_mode_moves_most": "H", "hydrogen": [{"nearest_O_Å": 1.187, "next_O_Å": 1.3, "between_those_O_Å": 2.48, "nearest_O's_metals": "In at 2.09 Å (6 O), In at 2.19 Å (6 O), In at 2.48 Å (6 O)", "Bader_charge_e": 0.61}], "atoms_within_3.5_Å_of_the_moving_H_xyz": "H 0.00 0.00 0.00; O -0.26 -0.50 -1.05; O 0.40 0.50 1.13; O -1.82 1.51 0.29; In 1.71 -1.13 1.52; In -2.34 -0.34 -1.05; In 0.10 2.54 0.54; In 0.23 0.88 -2.67; O 1.54 -2.41 -0.22; In -0.55 -2.86 -0.33; O -0.40 -2.54 1.79; O 0.53 2.67 -1.60; In -0.52 1.06 3.27", "imaginary_wavenumber_cm⁻¹": 884}, "end": {"hydrogen_is": "a hydroxyl", "hydrogen": [{"nearest_O_Å": 0.985, "next_O_Å": 1.69, "between_those_O_Å": 2.48, "nearest_O's_metals": "In at 2.20 Å (6 O), In at 2.21 Å (6 O), In at 2.30 Å (6 O)", "Bader_charge_e": 0.61}]}, "end_over_the_start_eV": {"r²SCAN": -0.35, "HSE06": -0.28, "DD-PBE0": -0.29, "HISS": -0.25, "HSE06, relaxed": -0.28}, "barrier_eV": {"r²SCAN": 0.25, "HSE06": 0.31, "DD-PBE0": 0.31, "HISS": 0.39, "HSE06, relaxed": 0.3}, "barrier's_range_across_methods": {"eV": 0.15, "percent_of_their_mean": 47}, "zero-point_change_eV": -0.11, "other_saddles_that_slow_it": [{"over_r²SCAN's_highest_eV": {"r²SCAN": -0.08, "HSE06": -0.13, "DD-PBE0": -0.14, "HISS": -0.25}, "imaginary_wavenumber_cm⁻¹": 202, "zero-point_change_eV": 0.01, "prefactor_THz": {"100 °C": 2.8, "250 °C": 3.8, "400 °C": 4.6}}], "rates": {"100 °C": {"prefactor_THz": 180.0, "log10_of_the_rate_per_second": {"r²SCAN": 10.2, "HSE06": 9.8, "DD-PBE0": 9.8, "HISS": 8.9, "HSE06, relaxed": 9.9}, "range_in_decades": 1.2, "H's_rate_over_D's": 1.1}, "250 °C": {"prefactor_THz": 81.0, "log10_of_the_rate_per_second": {"r²SCAN": 10.9, "HSE06": 10.6, "DD-PBE0": 10.6, "HISS": 10.1, "HSE06, relaxed": 10.7}, "range_in_decades": 0.8, "H's_rate_over_D's": 1.1}, "400 °C": {"prefactor_THz": 54.0, "log10_of_the_rate_per_second": {"r²SCAN": 11.3, "HSE06": 11.1, "DD-PBE0": 11.1, "HISS": 10.7, "HSE06, relaxed": 11.2}, "range_in_decades": 0.6, "H's_rate_over_D's": 1.1}}, "notes": ["Its rates, and H's over D's (in r²SCAN), count the other saddle given too, while the barrier and the prefactor beside them are those of r²SCAN's highest alone. A height over it is from single points at both saddles, as the search left them, with spin tested only at a narrow gap. Relaxed HSE06 takes HSE06's."]}, {"hop": "the proton moves to another O", "saddles_on_the_way": 2, "H_moves_Å": [2.94], "film's_change": {"furthest_move": "O by 0.40 Å", "bonds_made": "2 In–O"}, "saddle": {"its_unstable_mode_moves_most": "H", "hydrogen": [{"nearest_O_Å": 1.184, "next_O_Å": 1.29, "between_those_O_Å": 2.45, "nearest_O's_metals": "In at 2.07 Å (4 O), In at 2.19 Å (6 O), In at 2.63 Å (6 O)", "Bader_charge_e": 0.6}], "atoms_within_3.5_Å_of_the_moving_H_xyz": "H 0.00 0.00 0.00; O 0.40 -0.85 -0.72; O -0.72 0.92 0.55; In -1.63 -1.13 -0.98; O 1.60 0.37 1.83; In 1.11 2.12 0.84; In 1.07 0.38 -2.40; O -1.15 1.11 -2.33; O 1.43 2.18 -1.35; Zn -2.30 0.35 1.82; In -2.32 1.89 -0.52; O -2.20 -1.58 1.66; O -3.25 0.01 -0.47; In 2.47 -1.60 1.73; In 0.32 -3.41 -0.10", "imaginary_wavenumber_cm⁻¹": 991}, "end": {"hydrogen_is": "a hydroxyl", "hydrogen": [{"nearest_O_Å": 1.038, "next_O_Å": 1.43, "between_those_O_Å": 2.44, "nearest_O's_metals": "Zn at 2.13 Å (5 O), In at 2.21 Å (6 O), In at 2.22 Å (6 O)", "Bader_charge_e": 0.63}]}, "end_over_the_start_eV": {"r²SCAN": -0.22, "HSE06": -0.14, "DD-PBE0": -0.14, "HISS": -0.09, "HSE06, relaxed": -0.14}, "barrier_eV": {"r²SCAN": 0.64, "HSE06": 0.62, "DD-PBE0": 0.62, "HISS": 0.61, "HSE06, relaxed": 0.61}, "barrier's_range_across_methods": {"eV": 0.03, "percent_of_their_mean": 5}, "zero-point_change_eV": -0.08, "rates": {"100 °C": {"prefactor_THz": 220.0, "log10_of_the_rate_per_second": {"r²SCAN": 5.7, "HSE06": 6.0, "DD-PBE0": 6.0, "HISS": 6.1, "HSE06, relaxed": 6.1}, "range_in_decades": 0.4, "H's_rate_over_D's": 3.7}, "250 °C": {"prefactor_THz": 89.0, "log10_of_the_rate_per_second": {"r²SCAN": 7.8, "HSE06": 8.0, "DD-PBE0": 8.0, "HISS": 8.0, "HSE06, relaxed": 8.0}, "range_in_decades": 0.3, "H's_rate_over_D's": 2.4}, "400 °C": {"prefactor_THz": 59.0, "log10_of_the_rate_per_second": {"r²SCAN": 9.0, "HSE06": 9.1, "DD-PBE0": 9.1, "HISS": 9.2, "HSE06, relaxed": 9.2}, "range_in_decades": 0.2, "H's_rate_over_D's": 2.0}}}, {"hop": "the proton moves to another O", "saddles_on_the_way": 1, "H_moves_Å": [2.56], "film's_change": {"furthest_move": "O by 0.62 Å", "move_over_0.5_Å": "1 O", "bonds_broken": "1 In–O", "bonds_made": "2 In–O"}, "saddle": {"its_unstable_mode_moves_most": "H", "hydrogen": [{"nearest_O_Å": 1.208, "next_O_Å": 1.32, "between_those_O_Å": 2.51, "nearest_O's_metals": "In at 2.18 Å (6 O), In at 2.21 Å (6 O), In at 2.57 Å (6 O), In at 2.63 Å (6 O)", "Bader_charge_e": 0.6}], "atoms_within_3.5_Å_of_the_moving_H_xyz": "H 0.00 0.00 0.00; O -1.20 -0.13 -0.10; O 1.29 0.16 -0.21; In -0.93 1.63 -1.37; O 0.36 -1.83 1.40; Sn 1.62 -1.83 -0.37; O 0.51 -1.66 -2.16; O 0.79 1.71 -2.51; In -1.70 -2.32 1.26; In 0.49 -0.49 3.08; In -1.70 -1.60 -2.14; In 2.61 1.45 -1.43; In -3.30 0.31 0.45; O -0.65 3.28 -0.07; O -1.93 0.36 -2.76; O -0.52 1.39 3.08; Zn 1.05 -0.12 -3.28; O 2.26 0.69 2.56", "imaginary_wavenumber_cm⁻¹": 1234}, "end": {"hydrogen_is": "a hydroxyl", "hydrogen": [{"nearest_O_Å": 0.991, "next_O_Å": 1.69, "between_those_O_Å": 2.65, "nearest_O's_metals": "Sn at 2.07 Å (6 O), In at 2.17 Å (6 O)", "Bader_charge_e": 0.62}]}, "end_over_the_start_eV": {"r²SCAN": -0.21, "HSE06": -0.12, "DD-PBE0": -0.13, "HISS": -0.04, "HSE06, relaxed": -0.15}, "barrier_eV": {"r²SCAN": 0.97, "HSE06": 1.1, "DD-PBE0": 1.1, "HISS": 1.29, "HSE06, relaxed": 1.1}, "barrier's_range_across_methods": {"eV": 0.32, "percent_of_their_mean": 29}, "zero-point_change_eV": -0.14, "rates": {"100 °C": {"prefactor_THz": 8400.0, "log10_of_the_rate_per_second": {"r²SCAN": 2.8, "HSE06": 1.0, "DD-PBE0": 1.0, "HISS": -1.6, "HSE06, relaxed": 1.1}, "range_in_decades": 4.3, "H's_rate_over_D's": 5.5}, "250 °C": {"prefactor_THz": 1800.0, "log10_of_the_rate_per_second": {"r²SCAN": 5.9, "HSE06": 4.6, "DD-PBE0": 4.6, "HISS": 2.8, "HSE06, relaxed": 4.6}, "range_in_decades": 3.1, "H's_rate_over_D's": 2.8}, "400 °C": {"prefactor_THz": 920.0, "log10_of_the_rate_per_second": {"r²SCAN": 7.7, "HSE06": 6.7, "DD-PBE0": 6.7, "HISS": 5.3, "HSE06, relaxed": 6.7}, "range_in_decades": 2.4, "H's_rate_over_D's": 2.2}}}], "notes": ["It also shifts to and from a neighbouring place, over less than 0.2 eV and with too low a barrier back to count as a hop."]}, {"charge": "−1", "start": {"hydrogen_is": "H on metal", "hydrogen": [{"nearest_O_Å": 2.252, "its_metals": "In at 1.75 Å (5 O), In at 2.07 Å (5 O)", "Bader_charge_e": -0.42}]}, "search": "22 relaxations at neighbouring places, 13 NEBs and 21 saddles", "ionising": "It can give electrons to the conduction band, as it becomes a hydroxyl. In r²SCAN the lowest such way found has its top 0.53 eV over the start. That is only an upper bound, and has no rate, since the band lies well over its true edge at this k-point.", "hops": [{"hop": "H moves among the metals", "saddles_on_the_way": 1, "H_moves_Å": [2.85], "film's_change": {"furthest_move": "O by 0.91 Å", "move_over_0.5_Å": "1 O and 1 In", "bonds_broken": "2 In–O", "bonds_made": "1 In–O"}, "saddle": {"its_unstable_mode_moves_most": "H", "hydrogen": [{"nearest_O_Å": 2.074, "its_metals": "In at 1.79 Å (5 O), In at 1.80 Å (5 O), In at 2.27 Å (5 O)", "Bader_charge_e": -0.39}], "atoms_within_3.5_Å_of_the_moving_H_xyz": "H 0.00 0.00 0.00; In 0.32 0.44 1.70; In -0.30 -1.33 -1.18; O 1.02 1.81 0.00; O -0.46 -1.58 1.57; In -1.08 1.86 -0.75; O -2.19 -0.56 -0.35; O -0.12 0.73 -2.26; O 2.02 -0.86 -1.38; Zn 1.77 1.10 -1.70; O 2.19 -0.62 1.99; O -2.34 1.93 1.23; In -2.51 -1.87 1.38", "imaginary_wavenumber_cm⁻¹": 258}, "end": {"hydrogen_is": "H on metal", "hydrogen": [{"nearest_O_Å": 2.078, "its_metals": "In at 1.79 Å (5 O), In at 1.96 Å (5 O)", "Bader_charge_e": -0.36}]}, "end_over_the_start_eV": {"r²SCAN": -0.41, "HSE06": -0.49, "DD-PBE0": -0.49, "HISS": -0.6, "HSE06, relaxed": -0.52}, "barrier_eV": {"r²SCAN": 0.33, "HSE06": 0.31, "DD-PBE0": 0.31, "HISS": 0.32, "HSE06, relaxed": 0.31}, "barrier's_range_across_methods": {"eV": 0.02, "percent_of_their_mean": 7}, "zero-point_change_eV": -0.01, "rates": {"100 °C": {"prefactor_THz": 8.8, "log10_of_the_rate_per_second": {"r²SCAN": 8.5, "HSE06": 8.8, "DD-PBE0": 8.8, "HISS": 8.6, "HSE06, relaxed": 8.8}, "range_in_decades": 0.3, "H's_rate_over_D's": 1.1}, "250 °C": {"prefactor_THz": 9.5, "log10_of_the_rate_per_second": {"r²SCAN": 9.8, "HSE06": 10.0, "DD-PBE0": 10.0, "HISS": 9.9, "HSE06, relaxed": 10.0}, "range_in_decades": 0.2, "H's_rate_over_D's": 1.1}, "400 °C": {"prefactor_THz": 9.9, "log10_of_the_rate_per_second": {"r²SCAN": 10.5, "HSE06": 10.7, "DD-PBE0": 10.7, "HISS": 10.6, "HSE06, relaxed": 10.7}, "range_in_decades": 0.2, "H's_rate_over_D's": 1.1}}}, {"hop": "H moves among the metals", "saddles_on_the_way": 1, "H_moves_Å": [2.65], "film's_change": {"furthest_move": "O by 1.01 Å", "move_over_0.5_Å": "2 O", "bonds_broken": "1 Sn–O", "bonds_made": "1 In–O"}, "saddle": {"its_unstable_mode_moves_most": "H", "hydrogen": [{"nearest_O_Å": 2.034, "its_metals": "In at 1.93 Å (6 O), In at 1.99 Å (5 O), In at 2.20 Å (6 O)", "Bader_charge_e": -0.42}], "atoms_within_3.5_Å_of_the_moving_H_xyz": "H 0.00 0.00 0.00; In 1.84 -0.56 0.02; In -0.85 1.02 1.48; O 0.58 -0.21 -1.94; In -1.55 -0.67 -1.40; O -1.75 -0.89 1.09; O 0.94 -0.08 2.10; O -0.62 2.30 -0.20; Zn 0.30 1.75 -2.01; In -0.27 -1.85 2.19; O 1.05 -2.69 0.22; O -1.58 1.38 -2.47; O -1.41 -2.82 -1.21; O -3.39 0.26 -0.60; O 3.30 1.04 0.10", "imaginary_wavenumber_cm⁻¹": 148}, "end": {"hydrogen_is": "H on metal", "hydrogen": [{"nearest_O_Å": 2.298, "its_metals": "In at 1.86 Å (6 O), Zn at 1.88 Å (4 O)", "Bader_charge_e": -0.41}]}, "end_over_the_start_eV": {"r²SCAN": -0.11, "HSE06": -0.13, "DD-PBE0": -0.13, "HISS": -0.15, "HSE06, relaxed": -0.14}, "barrier_eV": {"r²SCAN": 0.39, "HSE06": 0.38, "DD-PBE0": 0.38, "HISS": 0.43, "HSE06, relaxed": 0.38}, "barrier's_range_across_methods": {"eV": 0.06, "percent_of_their_mean": 15}, "zero-point_change_eV": -0.02, "rates": {"100 °C": {"prefactor_THz": 6.3, "log10_of_the_rate_per_second": {"r²SCAN": 7.5, "HSE06": 7.7, "DD-PBE0": 7.7, "HISS": 7.0, "HSE06, relaxed": 7.7}, "range_in_decades": 0.8, "H's_rate_over_D's": 1.2}, "250 °C": {"prefactor_THz": 5.5, "log10_of_the_rate_per_second": {"r²SCAN": 9.0, "HSE06": 9.1, "DD-PBE0": 9.1, "HISS": 8.6, "HSE06, relaxed": 9.1}, "range_in_decades": 0.6, "H's_rate_over_D's": 1.1}, "400 °C": {"prefactor_THz": 5.2, "log10_of_the_rate_per_second": {"r²SCAN": 9.8, "HSE06": 9.9, "DD-PBE0": 9.9, "HISS": 9.5, "HSE06, relaxed": 9.9}, "range_in_decades": 0.4, "H's_rate_over_D's": 1.1}}}]}], "note_on_the_runs": "A run of rough relaxations has up to four, with the time of all and the steps of the longest.", "run_times": ["rough r²SCAN relaxations of a search, in our DFT code, 16 runs (151 atoms): 193 to 1,391 s each on 4 vCPUs (AMD EPYC, AMD EPYC 9755, Intel Xeon).", "rough r²SCAN bands, with their saddles and descents, in our DFT code, 49 runs (151 atoms): 237 to 3,758 s each on 4 vCPUs (AMD EPYC, AMD EPYC 9755, Intel Xeon).", "r²SCAN saddle search and single point, in our DFT code, 6 runs (151 atoms): 196 to 383 s each on 8 vCPUs (AMD EPYC, Intel Xeon).", "single points in HSE06, DD-PBE0, HISS, with the search for lower states, in our DFT code, 10 runs (151 atoms): 36 to 80 s each on one H100.", "HSE06 saddle search and single point, in our DFT code, 5 runs (151 atoms): 28 to 32 s each on one H100.", "r²SCAN relaxation and single point, in our DFT code, 5 runs (151 atoms): 172 to 406 s each on 8 vCPUs (Intel Xeon).", "HSE06 relaxation and single point, in our DFT code, 5 runs (151 atoms): 20 to 33 s each on one H100.", "the whole cell's rough r²SCAN force constants, by finite differences, in our DFT code, 8 runs (151 atoms): 143 to 235 s each on one H100.", "single points in r²SCAN, HSE06, DD-PBE0, HISS, with the search for lower states, in our DFT code, 2 runs (151 atoms): 38 s each on one H100."]}